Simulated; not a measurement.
{"formula": "RbEuAsS3", "space_group": "P2_1/c", "property": "relaxed structure and formation energy", "method": {"name": "r²SCAN+rVV10", "program": "dft", "known_error": "On compounds with a large volume per atom in our tests, it missed measured formation enthalpies by 0.06 eV per atom and volumes by 1.7% on average. Its competing phases and elements may have used any of our builds. Put on one zero, their energies agreed within 0.13 meV per atom in nine of ten, but about one magnetic run in fifty ended in another state."}, "notes": ["The hull is built from a list of measured and predicted phases of these elements, in the same method. Most of those were relaxed by a learned potential and then loosely by DFT, which in a few left the potential's cell as it was.", "A label such as S1 counts that element's sites, in the structure's order.", "Our list of phases has no other structure of this formula, so none was compared.", "r²SCAN can make the volume of a compound of divalent Eu 5% too small.", "r²SCAN+rVV10 can choose the wrong magnetic order, or give one to a crystal that really has none."], "caution": "Some of these results are doubtful; see the notes after them.", "structure": {"cell": {"a": 9.066, "b": 8.265, "c": 8.678, "beta": 105.01}, "sites": [["Rb", "4e", 0.0928, 0.0725, 0.2245], ["Eu", "4e", 0.4352, 0.7175, 0.467], ["As", "4e", 0.2742, 0.0499, 0.6455], ["S", "4e", 0.166, 0.6907, 0.072], ["S", "4e", 0.2521, 0.0859, 0.8946], ["S", "4e", 0.4708, 0.0181, 0.2821]], "relaxed_in": "r²SCAN+rVV10", "before_relaxation": {"source": "a measured one from the Crystallography Open Database", "space_group": "P2_1/c", "cell": {"a": 9.079, "b": 8.367, "c": 8.675, "beta": 105.84}, "sites": [["Rb", "4e", 0.0941, 0.0742, 0.2227], ["Eu", "4e", 0.43, 0.7161, 0.4674], ["As", "4e", 0.271, 0.0481, 0.6458], ["S", "4e", 0.166, 0.6911, 0.0829], ["S", "4e", 0.2493, 0.0897, 0.8915], ["S", "4e", 0.4752, 0.0146, 0.2819]]}}, "values": {"formation_energy_eV_per_atom": -1.36, "energy_above_hull_meV_per_atom": 12, "cohesive_energy_eV_per_atom": 3.95, "band_gap_eV": 0.46, "gap_is_direct": false, "least_direct_gap_eV": 0.47, "density_g_per_cm3": 4.32, "volume_Å3_per_atom": 26.17, "magnetic_order": "ferromagnetic", "kind_of_order_is_decided_in_this_method": false, "net_moment_μB_per_formula_unit": 7.0, "dimensions_of_bonding": 3, "is_polar": false, "nearest_neighbours_Å": {"As–S": 2.24, "Eu–S": 2.92, "Rb–S": 3.3}, "neighbours": {"Rb": "8 S at 3.30 to 3.64 Å and 2 As at 3.60 and 3.67 Å [1 more As at 3.91 Å]", "Eu": "8 S at 2.92 to 3.66 Å, 3 As (1 at 3.56, 1 at 3.59 and 1 at 3.64 Å) and 1 Eu at 3.78 Å [1 more As at 3.95 Å]", "As": "3 S (2 at 2.24 and 1 at 2.30 Å), 3 Eu (1 at 3.56, 1 at 3.59 and 1 at 3.64 Å) and 2 Rb at 3.60 and 3.67 Å", "S1": "1 As at 2.24 Å, 2 Eu at 2.92 and 3.66 Å and 4 Rb at 3.42 to 3.64 Å", "S2": "1 As at 2.24 Å, 2 Eu at 2.98 Å and 3 Rb (1 at 3.30, 1 at 3.34 and 1 at 3.53 Å)", "S3": "1 As at 2.30 Å, 4 Eu at 3.01 to 3.30 Å and 1 Rb at 3.36 Å"}, "lowest_mixture_of_other_formulas": [{"formula": "Eu3S4", "space_group": "I-43d", "share_of_atoms": 0.389, "formation_energy_eV_per_atom": -2.247, "structure_is_from": "the Materials Project"}, {"formula": "RbAsS2", "space_group": "Cc", "share_of_atoms": 0.333, "formation_energy_eV_per_atom": -0.781, "structure_is_by_analogy": true}, {"formula": "Rb3AsS4", "space_group": "Pnma", "share_of_atoms": 0.222, "formation_energy_eV_per_atom": -1.069, "structure_is_from": "Alexandria"}, {"formula": "As", "share_of_atoms": 0.056}], "energy_above_that_mixture_meV_per_atom": 12}, "measured": ["Measured at 100 K: a = 9.079 Å, b = 8.367 Å, c = 8.675 Å and β = 105.84° (Bera and Kanatzidis, Inorganic Chemistry, 2008; COD 4306095). The relaxed volume is 0.9% smaller. In the measured cell, the relaxed fractional coordinates put every atom within 0.10 Å of its measured place.", "Measured: band gap 2.0 eV.", "Measured: volume 26.42 Å³/atom (100 K, diffraction)."], "notes_on_the_results": {"notes": ["DFT reaches this structure both by itself and after a learned potential has taken the relaxation's first steps. No distortion of lower symmetry was looked for, except any that an order of spins or orbitals brings, so the crystal may be unstable against one.", "The lowest orders that were compared lie within 1 meV per magnetic atom of each other, so in this method the crystal would order only below about 10 K, if at all, unless other pairs of spins couple more strongly.", "Through its 8 S, Eu shares faces with 3 Eu and 1 As, edges with 1 Eu and 2 As, and corners with 4 Eu and 1 As. Through its 3 S, As shares a face with 1 Eu, edges with 2 Eu, and a corner with 1 Eu. That count leaves out Rb.", "The formation energy is relative to bcc Rb, distorted bcc Eu (antiferromagnetic in r²SCAN+rVV10), grey As and orthorhombic S₈.", "The magnetic order is undecided, since the lowest states are too close to rank with confidence.", "The band gap is indirect, from Γ to a point near k = (0.36, 0.25, 0.15). Both edges of the gap belong to the majority spin. The least direct gap within one spin lies at a point near k = (0.36, 0.18, 0.15). r²SCAN puts europium's filled 4f states too high, so the real gap may be much wider than r²SCAN's. Here k is in the reciprocal axes of the conventional cell."]}, "run_times": {"relaxation_and_ground_state": ["The learned potential PET-OMat, first guess at the structure, which DFT may not use (24 atoms): 8 s on 4 vCPUs (AMD EPYC).", "r²SCAN+rVV10 single point, 24 runs (spin-polarised): from 13 s (24 atoms, 30 k-points, light settings) to 81 s (24 atoms, 72 k-points) on 16 vCPUs (AMD EPYC), summing to 13 min.", "r²SCAN+rVV10 relaxation, 2 runs (24 atoms, spin-polarised): 30 s (3×3×3 k-mesh, 5 steps) and 45 s (30 k-points, 7 steps) on 16 vCPUs (AMD EPYC).", "r²SCAN+rVV10 single point with band energies, 3 runs (24 atoms, 72 k-points, spin-polarised): from 38 s (bands at 15 k-points) to 1.7 min (bands at 86 k-points) on 16 vCPUs (AMD EPYC), summing to 3.4 min.", "Together these used 4.7 vCPU-hours."]}}